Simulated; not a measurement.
{"formula": "PbS", "space_group": "Fm-3m", "property": "a dopant's or impurity's charge states, levels and formation energy", "of": {"defect": "Pt on Pb's site"}, "series": ["Guests on Pb's site in PbS (Fm-3m)", "Pt on Pb's site in different crystals"], "results": {"r²SCAN+rVV10": {"method": {"name": "r²SCAN+rVV10 supercell at one k-point, searched from several starting structures in PBEsol, corrected for its size, and set against HSE06's band edges, with the energies of the states that are stable or nearly so from a larger supercell of 128 atoms at four k-points", "program": "VASP 6.6.1 for the supercells and the alignment of the band edges, and our DFT code for the host's permittivities, gap in HSE06 and competing phases, with our own scripts for the search, the relaxations and the size correction", "known_error": "As it's run here, against 33 measured levels of 4d and 5d metals on a site (21 in Si or Ge), this method was 0.18 eV off on average, or 14% of the gap (35% at worst), and mostly too high, where guessing mid-gap is 26% off. Any that it didn't find in the gap (5) count as at its edge. That passed our mark. For impurities of all sorts it missed our pass mark in Ge, since it lacked over a fifth of the levels and it often mistook the change from one guest to another: 29 levels were 24% of the gap off on average, and mostly too high. The tests of the method as it's run here weren't blind: the calculation, and our rules for which values count, were refined after results on those cases had been seen, though nothing was fitted to them. Formation energies were checked only for 8 interstitial 3d metals in Si, and were 0.43 eV (16%) from measured ones on average, and mostly too low.", "formation_energies": "They are VASP's, all lowered by 0.01 eV, which is our DFT code's difference from it on single points at a charge of −2, each with its own elements. That is because VASP's PAW files here are lighter."}, "values": {"host_band_gap_in_HSE06_eV": 0.8, "stable_charges": [2, 0, -2], "transition_levels": [{"charges": "+2/0", "above_valence_band_eV": 0.13, "below_conduction_band_eV": 0.67}, {"charges": "0/-2", "above_valence_band_eV": 0.35, "below_conduction_band_eV": 0.45}], "formation_energy_with_fermi_level_at_valence_band_top_eV": {"+2": 1.58, "+1": 1.84, "0": 1.85, "-2": 2.55}, "formation_energy_with_fermi_level_in_mid_gap_eV": 1.75, "growth_for_these_energies": {"favours_the_defect": "most", "chemical_potentials_from_elements_at_0_K_eV": {"Pt": -0.14, "Pb": -0.44}, "in_equilibrium_with": ["solid PtS from the Materials Project"]}, "capture_of_a_carrier": {"check_of_the_relaxation_energy": {"method": "r²SCAN+rVV10 in VASP, on its own structures, corrected for each cell's size", "in_the_first_supercell_at_one_k_point_eV": 0.43, "in_128_atoms_with_four_k_points_eV": 0.45, "note": "With those four the defect's level is a partly filled band, which can hide a real Jahn–Teller distortion, so that cell's value may itself be too low."}, "charge_before": 2, "captures": "electron", "zero_phonon_line_eV": 0.55, "relaxation_energy_eV": 0.43, "mean_phonon_energy_meV": 15, "huang_rhys_factor": 28.6, "classical_barrier_to_nonradiative_capture_eV": 0.01, "emission_peak_if_radiative_eV": null, "emission_width_at_300_K_eV": null}}, "bader_charges": {"method": "Bader's partition of r²SCAN+rVV10's density in our DFT code, on VASP's structures and spins, in units of e. They are usually much smaller than formal charges.", "by_the_cell's_charge": {"+2": {"guest": 0.6, "atom_that_it_replaces": 1.06, "nearest_neighbours": [{"element": "S", "count": 6, "mean_charge": -0.81, "in_the_perfect_crystal": -1.06}]}, "0": {"guest": 0.31, "atom_that_it_replaces": 1.06, "nearest_neighbours": [{"element": "S", "count": 4, "mean_charge": -0.87, "in_the_perfect_crystal": -1.06}]}, "−2": {"guest": -0.26, "atom_that_it_replaces": 1.06, "nearest_neighbours": [{"element": "Pb", "count": 1, "mean_charge": 0.98, "in_the_perfect_crystal": 1.06}, {"element": "S", "count": 2, "mean_charge": -0.9, "in_the_perfect_crystal": -1.06}]}}}, "second_code": {"method": "Our DFT code repeated the stable states in r²SCAN+rVV10 as single points on VASP's structures and spins, with its own PAW files and its own energies of the elements. It then searched each for a lower electronic state, with the spin free and the atoms held. The structures, the band edges, any change in a larger supercell and any hydrogen-like estimate are taken from the first calculation, so those aren't checked.", "levels_above_valence_band": {"(+2/0)": {"VASP_eV": 0.13, "dft_eV": 0.12, "difference_as_percent_of_the_gap": -0.9}, "(0/−2)": {"VASP_eV": 0.35, "dft_eV": 0.35, "difference_as_percent_of_the_gap": -0.4}}, "formation_energy_from_the_elements_in_mid_gap": {"VASP_eV": 2.05, "dft_eV": 2.05, "difference_as_percent": -0.2}, "search_by_charge": {"+2": "It found no state more than 0.05 eV lower.", "0": "It found no state more than 0.05 eV lower.", "−2": "It found no state more than 0.05 eV lower."}}}, "HSE06": {"method": {"name": "HSE06 supercell at one k-point, with the atoms relaxed from where r²SCAN+rVV10 left them after a search in PBEsol, and corrected for its size, with r²SCAN+rVV10's changes of energy in a larger supercell of 128 atoms at four k-points", "program": "Our DFT code, after the semilocal runs in VASP 6.6.1, with our own scripts for the search, the relaxations and the size correction", "known_error": "As it's run here, against 33 measured levels of 4d and 5d metals on a site (21 in Si or Ge), this method was 0.12 eV off on average, or 10% of the gap (32% at worst), and mostly too high, where guessing mid-gap is 26% off. Any that it didn't find in the gap (6) count as at its edge. That passed our mark. For impurities of all sorts it missed our pass mark in Ge, since it lacked over a fifth of the levels and it often mistook the change from one guest to another: 30 levels were 24% of the gap off on average, and mostly too high. The tests of the method as it's run here weren't blind: the calculation, and our rules for which values count, were refined after results on those cases had been seen, though nothing was fitted to them."}, "values": {"host_band_gap_eV": 0.8, "stable_charges": [2, 0, -2], "transition_levels": [{"charges": "+2/0", "above_valence_band_eV": 0.05, "below_conduction_band_eV": 0.75}, {"charges": "0/-2", "above_valence_band_eV": 0.39, "below_conduction_band_eV": 0.41}]}}, "DD-RSH-CAM": {"method": {"name": "DD-RSH-CAM supercell at one k-point, with the atoms relaxed from where r²SCAN+rVV10 left them after a search in PBEsol, and corrected for its size, with r²SCAN+rVV10's changes of energy in a larger supercell of 128 atoms at four k-points", "program": "Our DFT code, after the semilocal runs in VASP 6.6.1, with our own scripts for the search, the relaxations and the size correction", "known_error": "As it's run here, against 31 measured levels of 4d and 5d metals on a site (21 in Si or Ge), this method was 0.17 eV off on average, or 13% of the gap (32% at worst), and mostly too high, where guessing mid-gap is 25% off. Any that it didn't find in the gap (6) count as at its edge. That passed our mark. It gave no value for 2 more. For impurities of all sorts it missed our pass mark in Ge, since it lacked over a fifth of the levels and it often mistook the change from one guest to another: 30 levels were 23% of the gap off on average, and mostly too high. The tests of the method as it's run here weren't blind: the calculation, and our rules for which values count, were refined after results on those cases had been seen, though nothing was fitted to them."}, "values": {"host_band_gap_eV": 0.59, "stable_charges": [0, -2], "transition_levels": [{"charges": "0/-2", "above_valence_band_eV": 0.26, "below_conduction_band_eV": 0.32}]}}}, "agreement": "The functionals r²SCAN+rVV10, HSE06 and DD-RSH-CAM agree that this defect can turn negative (an acceptor level), but not on whether it can also turn positive (a donor level): in r²SCAN+rVV10 and HSE06 it is stable at a charge of +2, 0 and −2; in DD-RSH-CAM at 0 and −2. A level counts here however deep it is, and needn't dope the crystal. Of the levels that can be compared, (+2/0) differs most: r²SCAN+rVV10 and HSE06 put it 16% and 6% of the way up their gaps, and differ by 10% of the gap. These results aren't independent: the hybrids start from r²SCAN+rVV10's structures and spins, or from each other's, and try no other charge, and r²SCAN+rVV10 takes HSE06's band edges.", "formation_energy_from_the_elements_in_mid_gap": {"about": "The guest comes from its element at 0 K, and any atom that it replaces returns to its own, so no compound limits their chemical potentials. The Fermi level is in the middle of HSE06's gap, and each method has its own lowest charge there. The elements have r²SCAN's structures and magnetic orders in each method, but for weak moments and moves worth under 0.05 eV, and any change that r²SCAN found in a larger supercell is added in each. Unless it's noted otherwise, the r²SCAN and rev-vdW-DF2 values are VASP's, shifted by our DFT code's difference from it on single points in r²SCAN. The HSE06 value comes from the same code and supercells as its levels, with no dispersion forces. The rev-vdW-DF2 value comes from single points in VASP on r²SCAN's structures and spins, at each charge within 0.5 eV of the lowest in r²SCAN. HSE06's and rev-vdW-DF2's formation energies haven't been checked against measurements. HSE06's value rests on elemental Pt, and a hybrid is poorly suited to a metal with partly filled d bands.", "r²SCAN+rVV10": {"program": "VASP, shifted towards our DFT code", "charge": -2, "energy_eV": 2.05}, "HSE06": {"program": "our DFT code", "charge": -2, "energy_eV": 1.52, "by_charge_with_fermi_level_at_valence_band_top_eV": {"+2": 1.43, "0": 1.54, "−2": 2.32}}, "rev-vdW-DF2": {"program": "VASP, shifted towards our DFT code", "charge": -2, "energy_eV": 1.93}, "agreement": {"on_the_sign": "they agree", "spread_eV": 0.53, "spread_as_percent_of_the_mean_size": 29}}, "explaining_quantities": {"about": "These are for the first supercell, and the charges that came out stable, except those whose energy is only an estimate. Each functional relaxes from the last one's structure, and stops once it's predicted to gain under 8 meV more (16 in r²SCAN, after its first step), so distances may be a few hundredths of an Å off its own minimum, or still the last one's. One k-point can split bonds that should be equal, by as much as 6% for a soft centre in a narrow gap, and so a splitting of that size doesn't show a real distortion. A guest's move off its site may be false too. Orbitals are Kohn–Sham ones at the supercell's one k-point, which misses the band edges, and count from that functional's own valence-band top with no correction for the cell's charge, so they aren't transition levels. The nearest atoms needn't all be bonded.", "host_band_edges_on_r²SCAN+rVV10's_structure_with_the_mean_potentials_aligned": {"r²SCAN+rVV10": {"valence_band_top_eV": 0.0, "conduction_band_bottom_eV": 0.6}, "HSE06": {"valence_band_top_eV": -0.15, "conduction_band_bottom_eV": 0.66}}, "host_static_permittivity_in_r²SCAN_principal_values": [217.1, 217.1, 217.1], "r²SCAN+rVV10": {"moments_and_shares": "within VASP's atomic spheres", "nearest_atoms_of_the_replaced_atom_Å": {"S": [2.97, 2.97, 2.97, 2.97, 2.97, 2.97]}, "by_charge": {"+2": {"nearest_atoms_Å": {"S": [2.44, 2.45, 2.47, 2.46, 2.47, 2.47]}, "guest_off_its_site_Å": 0.01, "largest_move_of_a_host_atom_Å": 0.53, "the_cell's_moment_μB": 0, "highest_filled_orbital": {"eV": -0.37, "percent_on_the_guest": 4}, "lowest_empty_orbital": {"eV": 0.32, "percent_on_the_guest": 35}}, "0": {"nearest_atoms_Å": {"S": [2.41, 2.41, 2.41, 2.41, 3.21, 3.21]}, "guest_off_its_site_Å": 0.01, "largest_move_of_a_host_atom_Å": 0.57, "the_cell's_moment_μB": 0, "highest_filled_orbital": {"eV": -0.19, "percent_on_the_guest": 12}, "lowest_empty_orbital": {"eV": 0.91, "percent_on_the_guest": 34}}, "-2": {"nearest_atoms_Å": {"S": [2.3, 2.3, 3.51], "Pb": [2.74, 3.48, 3.48]}, "guest_off_its_site_Å": 1.71, "largest_move_of_a_host_atom_Å": 0.25, "the_cell's_moment_μB": 0, "highest_filled_orbital": {"eV": -0.3, "percent_on_the_guest": 11}, "lowest_empty_orbital": {"eV": 0.93, "percent_on_the_guest": 3}}}}, "HSE06": {"moments_and_shares": "Hirshfeld's and Voronoi's, in our DFT code", "nearest_atoms_of_the_replaced_atom_Å": {"S": [2.97, 2.97, 2.97, 2.97, 2.97, 2.97]}, "by_charge": {"+2": {"nearest_atoms_Å": {"S": [2.43, 2.43, 2.45, 2.45, 2.45, 2.45]}, "guest_off_its_site_Å": 0.01, "largest_move_of_a_host_atom_Å": 0.55, "the_cell's_moment_μB": 0, "highest_filled_orbital": {"eV": -0.42, "percent_on_the_guest": 2}, "lowest_empty_orbital": {"eV": 0.71, "percent_on_the_guest": 17}}, "0": {"nearest_atoms_Å": {"S": [2.39, 2.39, 2.39, 2.39, 3.23, 3.23]}, "guest_off_its_site_Å": 0.01, "largest_move_of_a_host_atom_Å": 0.59, "the_cell's_moment_μB": 0, "highest_filled_orbital": {"eV": -0.27, "percent_on_the_guest": 4}, "lowest_empty_orbital": {"eV": 1.22, "percent_on_the_guest": 1}}, "-2": {"nearest_atoms_Å": {"S": [2.29, 2.29], "Pb": [2.72, 3.5, 3.5, 3.54]}, "guest_off_its_site_Å": 1.74, "largest_move_of_a_host_atom_Å": 0.25, "the_cell's_moment_μB": 0, "highest_filled_orbital": {"eV": -0.35, "percent_on_the_guest": 2}, "lowest_empty_orbital": {"eV": 1.16, "percent_on_the_guest": 2}}}}, "DD-RSH-CAM": {"moments_and_shares": "Hirshfeld's and Voronoi's, in our DFT code", "nearest_atoms_of_the_replaced_atom_Å": {"S": [2.97, 2.97, 2.97, 2.97, 2.97, 2.97]}, "by_charge": {"0": {"nearest_atoms_Å": {"S": [2.39, 2.39, 2.39, 2.39, 3.22, 3.22]}, "guest_off_its_site_Å": 0.0, "largest_move_of_a_host_atom_Å": 0.58, "the_cell's_moment_μB": 0, "highest_filled_orbital": {"eV": -0.32, "percent_on_the_guest": 3}, "lowest_empty_orbital": {"eV": 1.02, "percent_on_the_guest": 1}}, "-2": {"nearest_atoms_Å": {"S": [2.29, 2.29], "Pb": [2.72, 3.51, 3.51, 3.54]}, "guest_off_its_site_Å": 1.72, "largest_move_of_a_host_atom_Å": 0.24, "the_cell's_moment_μB": 0, "highest_filled_orbital": {"eV": -0.39, "percent_on_the_guest": 1}, "lowest_empty_orbital": {"eV": 0.96, "percent_on_the_guest": 2}}}}}, "structure": {"host": {"relaxed_in": "r²SCAN+rVV10", "relaxed_by": "our DFT code", "cell": {"a": 5.942}, "sites": [["Pb", "4a", 0, 0, 0], ["S", "4b", 0.5, 0.5, 0.5]], "starting_structure": "a measured one from the Crystallography Open Database"}, "defect_in_r²SCAN+rVV10": {"supercell_vectors_Å": [[8.913, 0.0, -8.913], [0.0, 8.913, -8.913], [8.913, 8.913, 0.0]], "the_16_nearest_atoms_from_the_guest_by_charge_Å": {"+2": [["S", 0.0, 2.44, 0.0], ["S", -0.01, -2.45, -0.02], ["S", -2.46, -0.02, -0.04], ["S", 2.46, -0.01, 0.03], ["S", 0.04, -0.01, 2.47], ["S", -0.04, -0.01, -2.47], ["Pb", 0.0, 2.95, 2.94], ["Pb", 2.94, 2.95, 0.0], ["Pb", -2.94, 2.96, -0.01], ["Pb", 0.0, 2.96, -2.95], ["Pb", 0.0, -2.97, -2.94], ["Pb", -2.94, -2.97, 0.0], ["Pb", 2.96, -2.97, 0.01], ["Pb", 0.01, -2.97, 2.95], ["Pb", -2.97, -0.01, 2.97], ["Pb", 2.98, -0.01, 2.97]], "0": [["S", 0.02, 0.0, 2.41], ["S", -2.41, 0.0, -0.02], ["S", 2.41, 0.01, 0.02], ["S", -0.03, 0.0, -2.41], ["S", -0.01, -3.21, 0.0], ["S", 0.0, 3.21, 0.01], ["Pb", -2.92, 0.0, -2.91], ["Pb", 2.92, 0.0, 2.93], ["Pb", 0.0, -2.97, -2.88], ["Pb", 2.89, -2.97, 0.01], ["Pb", -2.89, -2.97, 0.01], ["Pb", 0.0, 2.98, -2.88], ["Pb", 0.0, -2.97, 2.89], ["Pb", -2.89, 2.98, 0.01], ["Pb", 2.9, 2.97, 0.01], ["Pb", 0.0, 2.97, 2.9]], "-2": [["S", -1.38, 0.03, -1.84], ["S", 1.84, 0.03, 1.38], ["Pb", 1.94, 0.04, -1.94], ["Pb", 1.66, -2.84, 1.15], ["Pb", -1.15, -2.83, -1.67], ["S", -1.24, -3.04, 1.24], ["Pb", 1.67, 2.9, 1.16], ["Pb", -1.16, 2.91, -1.67], ["S", -1.24, 3.1, 1.24], ["S", 1.83, -3.0, -1.83], ["S", 1.82, 3.02, -1.83], ["S", -1.27, 0.03, 4.26], ["S", -4.27, 0.03, 1.27], ["Pb", 1.65, 0.03, 4.2], ["Pb", -4.21, 0.03, -1.65], ["Pb", 4.79, 0.03, 1.2]]}}}, "notes": {"on all the methods": ["Charges from +4 to −2 were calculated, in a supercell of 54 atoms whose images lie 12.6 Å apart. There, at one mean-value k-point, away from Γ, VASP relaxed 78 defect structures with PBEsol, and then, with r²SCAN+rVV10, the best at each charge that the defect held. A relaxation stops, often at its first step in the second functional, once it is predicted to gain under 4 meV more in the first or 8 meV in the second (16 after its first step), and that gain is counted. One that runs out of steps may have up to 50 meV left. The size correction (after Kumagai and Oba) uses a static permittivity of over 200. Of the structures in PBEsol, 48 began from random distortions, at charges of +2, +1, 0 and −2, and 13 of these came to no usable end. Where PBEsol left other forms near the best there, the lowest few were relaxed in r²SCAN+rVV10 too. Last, five in PBEsol began from the best structure of a nearby charge. That stage, with its finds carried to nearby charges, lowered the first supercell's own state by 0.06 eV at +1. Since the first supercell's size can decide between close structures, two more of them, at a charge of −2, were relaxed in r²SCAN+rVV10 in a larger one too. No clearly lower state came of that.", "Only the nearest neighbours are listed, so longer bonds may be left out.", "Every value leaves out spin–orbit coupling, which in r²SCAN+rVV10 narrows the host's gap by 0.48 eV (82%). It is strong in the 5d shell of Pt, so any level or spin that involves that shell is less sure.", "The host was relaxed with its symmetry kept. On a coarser k-mesh that both codes took, VASP's gap with the supercell's PAW files differs from our DFT code's in HSE06 by +0.011 eV (+1.4%), and in DD-RSH-CAM by +0.051 eV (+8.7%). The conduction-band bottom is set by our DFT code's gap, so depths below it from VASP's cells would change by as much against VASP's own.", "DD-RSH-CAM's share of exact exchange comes from the electronic permittivity in r²SCAN, and wasn't made self-consistent. Fitted to the screening in the random-phase approximation on r²SCAN's bands, its inverse range is 1.22 Å⁻¹.", "Spin–orbit coupling closes the host's gap in r²SCAN, or nearly does, and may invert its bands, so that gap's change may understate how far the edges move.", "The search can still miss a lower structure. In 91 settled defects of a random sample, twelve further random starting structures at each charge that they held lowered the least energy at some Fermi level by over 0.1 eV in 11, in r²SCAN's first supercell. The median of those falls was 0.4 eV (17% of the gap), and the largest 1.9 eV. Counting unstable charges too, 27 of 424 states fell by over 0.1 eV. This record's values include no such further random structures.", "At a charge of +1, the stage with random starts replaced the search's earlier state, for a gain of under 0.5 eV. That earlier state didn't go on to any larger supercell or hybrid, where it could be the lower. ", "To scale any error here, 0.1 eV is 12% of this crystal's gap in HSE06. The tests and other runs of ours that the methods' notes cite mostly used earlier builds of the programs."], "on r²SCAN+rVV10": ["Aligned by the mean electrostatic potential, HSE06's valence-band top lies 0.15 eV below r²SCAN+rVV10's, and its conduction-band bottom 0.06 eV above r²SCAN+rVV10's, whose gap is 0.60 eV with the supercell's settings. Unless it is said below, a deep level stays put while those edges move, so its depth changes by that edge's shift.", "With r²SCAN+rVV10, VASP also relaxed the states that are stable or nearly so in a larger supercell, of 128 atoms whose images lie 16.8 Å apart, and corrected them likewise. That changed their energies by −0.06 eV at +2, +0.03 eV at +1, −0.01 eV at 0 and +0.17 eV at −2. In that cell they and the perfect crystal were last relaxed with four k-points in place of one, which by itself changed their energies by up to 0.05 eV. The results include those changes, while the structures and the relaxation that follows a capture are the first cell's. Any other charge takes the change of the nearest one that was repeated. Counting from the valence-band top, the first cell alone gave (+2/0) at 0.10 eV; (0/−2) at 0.27 eV. A still larger cell might move the formation energy by up to as much again, either way.", "The level (+2/0) takes more than one electron at once (negative U), and there the charge +1 lies 0.13 eV higher. The level (0/−2) takes more than one electron at once (negative U), and there the charge −1 lies 0.35 eV higher by a hydrogen-like estimate.", "At a charge of +2, it has 6 S at 2.44 to 2.47 Å, where Pb had 6 S at 2.97 Å. At a charge of 0, it has 4 S at 2.41 Å, where Pb had 6 S at 2.97 Å (of which 2 S are now 3.21 Å away). At a charge of −2, it has 2 S at 2.30 Å and 1 Pb at 2.74 Å, where Pb had 6 S at 2.97 Å (of which 4 S are now 3.51 to 4.45 Å away), and lies 1.7 Å off the site.", "At a charge of +2 the defect can capture an electron from the conduction-band bottom, which frees 0.55 eV. The atoms then move, by 5.0 amu^½ Å in mass-weighted distance, and give 0.43 eV to phonons, so the emission peaks at 0.12 eV. Of that relaxation, 0.12 eV is the correction for the cell's size, mostly for the ions' polarisation beyond it. The motion and its forces are only those within the cell. By the forces that set off that motion, the phonons' mean energy is 15 meV, and so the Huang–Rhys factor is 29. That makes the band 0.19 eV wide at half its height in the cold, and 0.36 eV at 300 K. The two states' parabolas cross 0.01 eV up, which is the classical barrier to capture without light. Any error in HSE06's gap passes into these energies. This capture is at the level (+2/+1), 0.26 eV above the valence-band top and 0.55 eV below the conduction-band bottom. That isn't among the levels above, since the state at a charge of +1 misses being stable by 0.13 eV where it comes nearest. In that state, with one unpaired electron and 51% of the atoms' spin on one Pt, it has 6 S at 2.42 to 2.98 Å, where Pb had 6 S at 2.97 Å. Stiff modes rule the phonons' mean energy, so the Huang–Rhys factor is a lower bound. This isn't the light of a transition within Pt's own d or f shells, which wasn't calculated. By these energies so much of what the capture frees goes to phonons that it would hardly give light, so its peak and width are only for information. In our tests of an earlier version of this method in GaN, emission peaks were 0.15 to 0.9 eV too low, or 4 to 26% of its gap.", "Where Pt has a partly filled d or f shell, its levels are less sure, since r²SCAN misplaces such a shell. That near the valence-band top, and at so high a charge, (+2/0) may not lie in the gap at all, given the error of the correction for the cell's size.", "The level (+2/0) lies inside r²SCAN's own valence band, and would leave the gap if it moved with that edge to HSE06's.", "The chemical potentials rest on energies at 0 K in r²SCAN+rVV10, by our DFT code, of the elements, the host and any competing phases, each relaxed within its symmetry and searched for lower magnetic states in small cells. Those phases were picked from lists of known and predicted crystals by earlier calculations and learned potentials' estimates, so one may have been missed. Unmeasured cells that seem to be only the host with a little of the guest weren't counted.", "The formation energy depends only on the difference between the two chemical potentials, and other pairs may give the same."], "on HSE06": ["Our DFT code then relaxed the perfect cell and four of the defect's structures in HSE06, on the same lattice but without dispersion forces. The perfect cell's atoms hardly moved. The valence-band top is the perfect cell's highest level, moved by HSE06's step from its k-point to the true top, and the gap of 0.8 eV is HSE06's by our DFT code.", "At each structure's end our DFT code searched for a lower electronic state, with the net spin free. The atoms were held in that search, so it can miss a state that is lower only once they have moved. For the states that count it found none more than 0.03 eV lower.", "With r²SCAN+rVV10, VASP also relaxed the states that are stable or nearly so in a larger supercell, of 128 atoms whose images lie 16.8 Å apart, and corrected them likewise. That changed their energies by −0.06 eV at +2, +0.03 eV at +1, −0.01 eV at 0 and +0.17 eV at −2. In that cell they and the perfect crystal were last relaxed with four k-points in place of one, which by itself changed their energies by up to 0.05 eV. HSE06 wasn't run in that cell, and its energies at those charges are given the same changes. Any other charge takes the change of the nearest one that was repeated.", "As the Fermi level rises through the gap, the defect's charge goes from +2 to 0, then −2. (+2/0) lies 0.05 eV above the valence-band top and 0.75 eV below the conduction-band bottom. It takes more than one electron at once (negative U), and there the charge +1 lies 0.21 eV higher. (0/−2) lies 0.39 eV above the valence-band top and 0.41 eV below the conduction-band bottom. It takes more than one electron at once (negative U), and there the charge −1 lies 0.39 eV higher by a hydrogen-like estimate.", "Counting from the valence-band top, the study from r²SCAN+rVV10's energies, in the same gap, has (+2/0) at 0.13 eV; (0/−2) at 0.35 eV.", "At a charge of +2, it has 6 S at 2.44 Å, where Pb had 6 S at 2.97 Å. At a charge of 0, it has 4 S at 2.39 Å, where Pb had 6 S at 2.97 Å (of which 2 S are now 3.23 Å away). At a charge of −2, it has 2 S at 2.29 Å and 1 Pb at 2.72 Å, where Pb had 6 S at 2.97 Å (of which 4 S are now 3.55 to 4.51 Å away), and lies 1.7 Å off the site.", "The defect's own relaxation in HSE06 gained 0.04 eV at +2, 0.03 eV at +1, 0.01 eV at 0 and 0.02 eV at −2.", "The following capture's numbers are only for information, and aren't settled, since one of its two states isn't counted as stable. At a charge of +2 the defect can capture an electron from the conduction-band bottom, which frees 0.54 eV. The atoms then move, by 5.4 amu^½ Å in mass-weighted distance, and give 0.50 eV to phonons, so the emission peaks at 0.05 eV. Of that relaxation, 0.11 eV is the correction for the cell's size, mostly for the ions' polarisation beyond it. The motion and its forces are only those within the cell. By the forces that set off that motion, the phonons' mean energy is 15 meV, and so the Huang–Rhys factor is 34. That makes the band 0.20 eV wide at half its height in the cold, and 0.38 eV at 300 K. The two states' parabolas cross 0.00 eV up, which is the classical barrier to capture without light. Any error in HSE06's gap passes into these energies. This capture is at the level (+2/+1), 0.26 eV above the valence-band top and 0.54 eV below the conduction-band bottom. That isn't among the levels above, since the state at a charge of +1 misses being stable by 0.21 eV where it comes nearest. In that state, with one unpaired electron and 44% of the atoms' spin on one Pt, it has 6 S at 2.38 to 2.97 Å, where Pb had 6 S at 2.97 Å.", "Where Pt has a partly filled d or f shell, its levels are less sure, since its starting structures and spins come from semilocal functionals, and a hybrid too can misplace such a shell. That near the valence-band top, and at so high a charge, (+2/0) may not lie in the gap at all, given the error of the correction for the cell's size."], "on DD-RSH-CAM": ["Our DFT code then relaxed the perfect cell and four of the defect's structures in DD-RSH-CAM, on the same lattice but without dispersion forces. The perfect cell's atoms hardly moved. The valence-band top is the perfect cell's highest level, moved by DD-RSH-CAM's step from its k-point to the true top, and the gap of 0.6 eV is DD-RSH-CAM's by our DFT code. DD-RSH-CAM's share of exact exchange falls from 100% at short range to 7% at long range, which is the inverse of the crystal's electronic permittivity, and is half way between at 0.4 Å.", "At each structure's end our DFT code searched for a lower electronic state, with the net spin free. The atoms were held in that search, so it can miss a state that is lower only once they have moved. For the states that count it found none more than 0.03 eV lower.", "With r²SCAN+rVV10, VASP also relaxed the states that are stable or nearly so in a larger supercell, of 128 atoms whose images lie 16.8 Å apart, and corrected them likewise. That changed their energies by −0.06 eV at +2, +0.03 eV at +1, −0.01 eV at 0 and +0.17 eV at −2. In that cell they and the perfect crystal were last relaxed with four k-points in place of one, which by itself changed their energies by up to 0.05 eV. DD-RSH-CAM wasn't run in that cell, and its energies at those charges are given the same changes. Any other charge takes the change of the nearest one that was repeated.", "As the Fermi level rises through the gap, the defect's charge goes from 0 to −2. (0/−2) lies 0.26 eV above the valence-band top and 0.32 eV below the conduction-band bottom. It takes more than one electron at once (negative U), and there the charge −1 lies 0.26 eV higher by a hydrogen-like estimate. No positive state was found to be stable in the gap (though the crossing (+2/0) lies only 0.12 eV inside the valence band).", "Counting from the valence-band top, the study from r²SCAN+rVV10's energies, in HSE06's gap of 0.8 eV, has (+2/0) at 0.13 eV; (0/−2) at 0.35 eV. That puts (+2/0) 0.67 eV and (0/−2) 0.45 eV below HSE06's conduction-band bottom.", "At a charge of 0, it has 4 S at 2.39 Å, where Pb had 6 S at 2.97 Å (of which 2 S are now 3.22 Å away). At a charge of −2, it has 2 S at 2.29 Å and 1 Pb at 2.72 Å, where Pb had 6 S at 2.97 Å (of which 4 S are now 3.55 to 4.49 Å away), and lies 1.7 Å off the site.", "At a charge of +2 it can rearrange, but the best such structure that was found misses being stable by 0.25 eV where it comes nearest: it has 6 S at 2.40 to 2.44 Å, where Pb had 6 S at 2.97 Å.", "The defect's own relaxation in DD-RSH-CAM gained 0.03 eV at +2, 0.02 eV at +1, 0.01 eV at 0 and 0.02 eV at −2.", "Where Pt has a partly filled d or f shell, its levels are less sure, since its starting structures and spins come from semilocal functionals, and a hybrid too can misplace such a shell."]}, "run_times": ["HSE06 single point, with a search for lower states, in our DFT code, 2 runs (54 atoms): 217 to 304 s each on 8 vCPUs (AMD EPYC).", "HSE06 relaxation, with a search for lower states, in our DFT code, 6 runs (54 atoms): 83 to 630 s each on 8 vCPUs (AMD EPYC, Intel Xeon).", "HSE06 band edges of the host in our DFT code (2 atoms): 6 s on 16 vCPUs (AMD EPYC).", "DD-RSH-CAM single point, with a search for lower states, in our DFT code (54 atoms): 267 s on 8 vCPUs (AMD EPYC).", "DD-RSH-CAM relaxation, with a search for lower states, in our DFT code, 5 runs (54 atoms): 235 to 879 s each on 8 vCPUs (AMD EPYC, Intel Xeon).", "DD-RSH-CAM band edges of the host in our DFT code (2 atoms): 12 s on 16 vCPUs (Intel Xeon).", "HSE06 single point of a reference in our DFT code, 2 runs (1 atoms): 9 to 13 s each on 8 vCPUs (AMD EPYC, Intel Xeon).", "r²SCAN+rVV10 single point, with a search for lower states, in our DFT code, 4 runs (54 atoms): 62 to 134 s each on 8 vCPUs (AMD EPYC, Intel Xeon).", "r²SCAN+rVV10 single point of a reference in our DFT code, 2 runs (1 atoms): 3 to 4 s each on 8 vCPUs (AMD EPYC)."]}